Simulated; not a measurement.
{"formula": "CuCo5Te8", "space_group": "F-43m", "property": "relaxed structure and formation energy", "method": {"name": "r²SCAN", "program": "dft", "known_error": "On magnetic metals in our tests, it missed measured formation enthalpies by 0.08 eV per atom and volumes by 2% on average. Its competing phases and elements may have used any of our builds. Put on one zero, their energies agreed within 0.13 meV per atom in nine of ten, but about one magnetic run in fifty ended in another state."}, "notes": ["A learned potential took the relaxation's first steps, and DFT finished it. No distortion of lower symmetry was looked for, except any that an order of spins or orbitals brings, so the crystal may be unstable against one.", "The values with spin–orbit coupling rest on a further run, with no atom moved and the spins started along c. All the others leave it out.", "The hull is built from a list of measured and predicted phases of these elements, in the same method. Most of those were relaxed by a learned potential and then loosely by DFT, which in a few left the potential's cell as it was.", "In our tests the cohesive energies of 22 transition metals missed by 0.4 eV per atom on average, and a compound carries its elements' errors in proportion.", "The states at the Fermi level are averaged over about 0.1 eV.", "A label such as Co1 counts that element's sites, in the structure's order.", "The formation energy is relative to fcc Cu, ferromagnetic fcc Co (lower in r²SCAN than its usual form) and trigonal Te.", "Our list of phases has no other structure of this formula, so none was compared.", "r²SCAN can give a metal moments that are too large, or that the real one lacks, and can choose the wrong order.", "r²SCAN puts the magnetic metals Cr, Fe and Co too low in energy beside many of their compounds, so this crystal's energy above the hull may be too high."], "values": {"formation_energy_eV_per_atom": -0.129, "energy_above_hull_meV_per_atom": 28, "cohesive_energy_eV_per_atom": 3.39, "band_gap_eV": 0.0, "states_at_fermi_level_per_eV_per_atom": 0.25, "unenhanced_sommerfeld_coefficient_mJ_per_K2_per_mol_of_atoms": 0.58, "density_g_per_cm3": 7.47, "volume_Å3_per_atom": 21.89, "magnetic_order": "ferromagnetic", "kind_of_order_is_decided_in_this_method": true, "net_moment_μB_per_formula_unit": 1.99, "formation_energy_with_spin_orbit_eV_per_atom": -0.124, "band_gap_with_spin_orbit_eV": 0.0, "states_at_fermi_level_with_spin_orbit_per_eV_per_atom": 0.27, "dimensions_of_bonding": 3, "is_polar": false, "nearest_neighbours_Å": {"Co–Te": 2.52, "Cu–Te": 2.55}, "neighbours": {"Cu": "4 Te at 2.55 Å [CuTe₄ tetrahedron]", "Co1": "4 Te at 2.52 Å [CoTe₄ tetrahedron]", "Co2": "6 Te (3 at 2.54 and 3 at 2.57 Å) [CoTe₆ octahedron, angles 84 to 96°]", "Te1": "4 Co (1 at 2.52 and 3 at 2.57 Å)", "Te2": "3 Co at 2.54 Å and 1 Cu at 2.55 Å"}, "shortest_distances_of_other_pairs_Å": {"Co–Co": 3.77}, "lowest_mixture_of_other_formulas": [{"formula": "CuCo2Te4", "space_group": "Fd-3m", "share_of_atoms": 0.5, "formation_energy_eV_per_atom": -0.17, "structure_is_by_analogy": true}, {"formula": "CoTe2", "space_group": "Pnnm", "share_of_atoms": 0.429, "formation_energy_eV_per_atom": -0.167, "structure_is_from": "the Materials Project"}, {"formula": "Co", "share_of_atoms": 0.071}], "energy_above_that_mixture_meV_per_atom": 28}, "structure": {"cell": {"a": 10.702}, "sites": [["Cu", "4a", 0, 0, 0], ["Co", "4c", 0.25, 0.25, 0.25], ["Co", "16e", 0.6255, 0.6255, 0.6255], ["Te", "16e", 0.386, 0.386, 0.386], ["Te", "16e", 0.8625, 0.8625, 0.8625]], "relaxed_in": "r²SCAN", "before_relaxation": {"source": "a calculated one, made by putting other elements into a structure from the Materials Project or the Crystallography Open Database and relaxing it with the learned potential PET-OMat", "space_group": "F-43m", "cell": {"a": 10.647}, "sites": [["Cu", "4a", 0, 0, 0], ["Co", "4c", 0.25, 0.25, 0.25], ["Co", "16e", 0.6246, 0.6246, 0.6246], ["Te", "16e", 0.3826, 0.3826, 0.3826], ["Te", "16e", 0.8624, 0.8624, 0.8624]]}}, "notes_on_the_results": {"notes": ["Through its 4 Te, Cu shares corners with 12 Co. Through its 4 Te, Co1 shares corners with 12 Co (Co–Te–Co 121°). Through its 6 Te, Co2 shares edges with 6 Co, and corners with 3 Cu and 3 Co (Co–Te–Co 121°)."]}, "run_times": {"relaxation_and_ground_state": ["The learned potential PET-OMat, first guess at the structure, which DFT may not use (14 atoms): 7 s on 4 vCPUs (Intel Xeon).", "r²SCAN single point, 10 runs (14 atoms, spin-polarised): from 10 s (4×4×4 k-mesh, light settings) to 73 s (7×7×7 k-mesh) on 4 vCPUs, summing to 4.8 min.", "r²SCAN single point, 4 runs (spin-polarised): from 25 s (14 atoms, 7×7×7 k-mesh) to 2.2 min (28 atoms, 64 k-points, light settings) on 16 vCPUs (AMD EPYC), summing to 4.1 min.", "r²SCAN relaxation (14 atoms, 5×5×5 k-mesh, spin-polarised, 6 steps): 33 s on 16 vCPUs (AMD EPYC).", "r²SCAN relaxation, 3 runs (14 atoms, 5×5×5 k-mesh): from 21 s (5 steps) to 88 s (spin-polarised, 3 steps) on 4 vCPUs (Intel Xeon), summing to 2.9 min.", "r²SCAN single point, 5 runs: from 9 s (14 atoms, 6×6×6 k-mesh, light settings) to 5.1 min (56 atoms, 64 k-points, spin-polarised, light settings) on 4 vCPUs, summing to 8.2 min.", "r²SCAN single point, 4 runs (spin-polarised): from 41 s (28 atoms, 108 k-points, light settings) to 2.0 min (56 atoms, 128 k-points) on 16 vCPUs, summing to 4.3 min.", "r²SCAN relaxation (28 atoms, 64 k-points, spin-polarised, 4 steps): 1.9 min on 16 vCPUs (Intel Xeon).", "r²SCAN single point with band energies, 3 runs (14 atoms, 7×7×7 k-mesh, spin-polarised): from 68 s (bands at 4 k-points) to 1.8 min (bands at 47 k-points) on 4 vCPUs, summing to 4.1 min.", "r²SCAN single point with band energies (14 atoms, 7×7×7 k-mesh, bands at 37 k-points, spin-polarised): 21 s on 16 vCPUs (Intel Xeon 6975P-C).", "r²SCAN single point with density of states (14 atoms, 4×4×4 k-mesh, 8×8×8 k-mesh for the density of states, spin-polarised): 75 s on 4 vCPUs (Intel Xeon Platinum 8259CL).", "r²SCAN+SOC single point with density of states (14 atoms, 4×4×4 k-mesh, 8×8×8 k-mesh for the density of states): 2.8 min on 4 vCPUs (Intel Xeon 6975P-C).", "Together these used 4.6 vCPU-hours."]}}